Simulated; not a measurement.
{"formula": "SrMgPd", "space_group": "Pnma", "property": "Bader charges", "method": {"name": "r²SCAN, with Bader's analysis of the density", "program": "our DFT code", "known_error": "In our tests on over 100 crystals, our DFT code's and VASP's mean charges of an element differed by 0.01 e in the median, and by about 0.3 e at most, in perchlorates, where our DFT code's match a calculation with all the electrons."}, "notes": ["A Bader charge is not an oxidation state: in a salt it's usually smaller, and in an alloy it also counts how the atoms share the space.", "Our own script averages the atoms' charges, and gives any maximum of the density on a bond between two like atoms of a non-metal or metalloid to those atoms.", "Electrons between the atoms, as in an electride, count as an atom's unless the density has a maximum there."], "values": {"mean_charges_e": {"Sr": 1.27, "Mg": 1.23, "Pd": -2.49}, "mean_basin_volumes_Å3": {"Sr": 20.8, "Mg": 10.6, "Pd": 43.5}}, "structure": {"cell": {"a": 7.646, "b": 4.453, "c": 8.794}, "sites": [["Sr", "4c", 0.0292, 0.25, 0.1782], ["Mg", "4c", 0.135, 0.25, 0.5593], ["Pd", "4c", 0.2797, 0.25, 0.8814]], "relaxed_in": "r²SCAN", "starting_structure": "a calculated one from the Materials Cloud three-dimensional crystals database, as copied in the data set Massive Atomic Diversity"}, "ground_state": {"method": "r²SCAN", "program": "our DFT code", "energy_above_hull_meV_per_atom": 0, "magnetic_order": "none"}, "run_times": {"this_property": ["Our DFT code, r²SCAN single point with Bader charges (12 atoms, 320 k-points): 13 s on 16 vCPUs (AMD EPYC)."]}}